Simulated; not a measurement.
{"formula": "Sr2NF", "space_group": "Fd-3m", "property": "Seebeck coefficient against doping and temperature", "of": {"carriers": "holes"}, "method": {"name": "Boltzmann equation at a constant relaxation time, on r²SCAN's bands with spin–orbit coupling", "program": "The DFT code and BoltzTraP2 26.3.1"}, "notes": ["BoltzTraP2 interpolated the bands from 34 k-points that symmetry leaves distinct, and misses further points near the edges by about 1 meV.", "Each mass is that of one parabolic band with as many holes and the same conductivity or Seebeck coefficient.", "While one sign of carrier conducts, the coefficient depends on how the relaxation time changes with energy, and not on its length. The second set of values has scattering in proportion to the density of states, which in doped crystals missed measurements by more, nearly always falling short, and sometimes had the wrong sign.", "Doping only moves the Fermi level in the static crystal's bands, which is crude at 10²¹ per cm³. Phonon drag and polarons are left out, and whether the crystal can be so doped or so heated isn't calculated.", "The remaining notes are on the crystal's structure and ground state.", "The gap in r²SCAN is typically 20 to 30% too narrow, by our tests."], "caution": "Some of these results are doubtful; see the notes after them.", "structure": {"origin_choice": 2, "cell": {"a": 10.644}, "sites": [["Sr", "32e", 0.2411, 0.2411, 0.2411], ["N", "16c", 0, 0, 0], ["F", "16d", 0.5, 0.5, 0.5]], "relaxed_in": "r²SCAN", "starting_structure": "a calculated one from the Open Quantum Materials Database"}, "values": {"net_doping_per_cm3": [1e+18, 1e+19, 1e+20, 1e+21], "seebeck_coefficient_microvolt_per_K": {"300 K": [807, 609, 411, 215], "600 K": [914, 715, 517, 322], "900 K": [954, 764, 566, 369]}, "seebeck_coefficient_with_scattering_by_density_of_states_microvolt_per_K": {"300 K": [783, 585, 387, 194], "600 K": [938, 740, 542, 351], "900 K": [338, 786, 595, 398]}, "conductivity_over_relaxation_time_1e18_per_ohm_m_s": {"300 K": [0.002, 0.02, 0.2, 1.8], "600 K": [0.0012, 0.012, 0.12, 1.2], "900 K": [0.0011, 0.011, 0.11, 1.1]}, "fermi_level_below_the_valence_band_top_eV": {"300 K": [-0.2, -0.14, -0.08, -0.02], "600 K": [-0.45, -0.33, -0.21, -0.09], "900 K": [-0.72, -0.54, -0.36, -0.18]}, "conductivity_mass_in_electron_masses": {"300 K": [14, 14, 14, 15], "600 K": [23, 23, 23, 24], "900 K": [26, 26, 26, 26]}, "seebeck_mass_in_electron_masses": {"300 K": [11, 11, 11, 11], "600 K": [13, 13, 13, 13], "900 K": [13, 13, 13, 13]}, "highest_power_factor_over_relaxation_time_1e10_W_per_m_K2_s": {"300 K": 8.4, "600 K": 12, "900 K": 14}, "doping_at_that_power_factor_per_cm3": {"300 K": 1e+21, "600 K": 1e+21, "900 K": 1e+21}, "seebeck_coefficient_at_that_power_factor_microvolt_per_K": {"300 K": 215, "600 K": 322, "900 K": 369}, "gap_of_these_bands_eV": 1.74}, "ground_state": {"method": "r²SCAN", "program": "dft", "energy_above_hull_meV_per_atom": 0, "magnetic_order": "none"}, "notes_on_the_results": {"notes": ["The holes are so heavy that they may hop rather than move in bands, which the calculation assumes.", "The bands have a gap of 1.74 eV, against a gap of 1.75 eV without spin–orbit coupling.", "Within 0.3 eV of their top, the valence bands have maxima at Γ (one valley, shared by 2 bands), at Γ (one valley, 0.03 eV lower), at Γ (one valley, shared by 3 bands, 0.07 eV lower) and at Γ (one valley, shared by 2 bands, 0.13 eV lower).", "At 900 K and light doping, the undoped crystal's own electrons and holes shrink the second set's values, which then hang on the gap.", "The highest power factor is sought among the dopings of 10¹⁷ to 10²¹ per cm³ that give the coefficient the carriers' own sign, and leave the Fermi level within 0.5 eV of the gap. At 300, 600 and 900 K it is still rising at one of those limits."], "on_the_method": {"known_error": "In our only tests with gaps over 1 eV in r²SCAN, on three oxides and TiCoSb, whose gaps reach 2.2 eV, it fell short of all 14 measured coefficients, typically by a third."}}, "run_times": {"this_property": ["r²SCAN+SOC single point with band energies, 3 runs (16 atoms, 3×3×3 k-mesh): from 7 s (bands at 10 k-points) to 23 s (bands at 42 k-points) on 16 vCPUs (AMD EPYC), summing to 41 s.", "BoltzTraP2, band interpolation and Boltzmann transport (16 atoms, 16 bands, 34 irreducible k-points): 5 s on 4 vCPUs (Intel Xeon).", "BoltzTraP2, band interpolation and search for valleys (16 atoms, 16 bands, 34 irreducible k-points): 2 s on 4 vCPUs (Intel Xeon).", "Together these used 11 vCPU-minutes."]}}